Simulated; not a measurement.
{"material": "amorphous Ti₆₅Ga₁₃La₁₂Hf₁₀ oxide", "family": "optical oxide films and glasses", "design": {"base": "Ti", "second": "Ga", "second_percent": 13, "third": "La", "third_percent": 12, "fourth": "Hf", "fourth_percent": 10}, "nominal_atomic_percent": {"Ga": 4.52, "Hf": 3.48, "La": 4.17, "O": 65.22, "Ti": 22.61}, "method": "The learned potential PET-MAD-S 1.6 cooled 6 melts of about 102 atoms (starting temperature 3000 to 3400 K) at 66 to 74 K/ps, with its pressure corrected to DFT's, to 45% of their starting temperature, and then to 300 K in a few ps. r²SCAN+rVV10 then relaxed each glass's atoms and volume at 0 K. Springs kept the hot anions from pairing. So fast a quench leaves more disorder than a real glass has, and the composition may really crystallise or unmix. VASP then calculated the cells in r²SCAN+rVV10 at one k-point, without spin. A cell counts as relaxed if no force is over 0.15 eV/Å. A learned potential proposes how the ions follow a strain or a field, and directions in which it slides are pinned. That can leave one cell's modulus a fifth too high. The moduli are Voigt's averages, an upper bound. Neighbours are counted within 1.32 times the cation's usual distance to its three nearest anions, and their means are over the cations. The mean bond length averages each kind of bond's median. The formation energy is from the elements' crystals and molecules, whose runs had their own cutoff and k-meshes, with no correction. The electrons' responses are plain r²SCAN's. The spectrum is of independent electrons on a finer mesh, with the empty bands raised by HSE06's shift. Tauc's line is fitted where α is 30,000 to 200,000 per cm, and no gap is given where it ends well below the cells' lowest transitions. The index is at 633 nm, from ε∞ in a finite field, with that spectrum's dispersion.", "check_against_measurements": {"summary": "Against measurements on dense films and bulk glasses of oxides and oxynitrides, this method's mean error, and its root-mean-square error in a change, were: density 1% low and 5% (45 cases); Young's modulus 18% low and 21% (29 cases); index 1% high and 3% (34 cases); dielectric constant κ 3% low and 37% (76 cases); Tauc gap 13% low and 23% (31 cases, and 1 with no value). Over amorphous materials of all sorts, they were 1% high and 2% for 50 bond lengths, and 1% high and 13% for 53 coordination numbers. No formation energy or thermal conductivity was compared.", "properties": {"density": {"bar": "met", "least_change_taken_as_resolved": "12%"}, "Young's modulus": {"bar": "missed, with an error in a change of 21% (23% among films), against a bar of 11% and 64% for predicting no change", "least_change_taken_as_resolved": "26%"}, "refractive index": {"bar": "missed, with an error in a change of 4.1% among films, against a bar of 3.5% and 19% for predicting no change", "least_change_taken_as_resolved": "7%"}, "dielectric constant κ": {"bar": "missed, with an error in a change of 37% (45% among films), against a bar of 15% and 90% for predicting no change", "least_change_taken_as_resolved": "57%"}, "Tauc gap": {"bar": "missed, with an error in a change of 23%, against a bar of 9% and 39% for predicting no change", "least_change_taken_as_resolved": "26%"}, "mean bond length": {"bar": "missed, with an error in a change of 2.7% among films, against a bar of 2% and 22% for predicting no change", "least_change_taken_as_resolved": "4%"}, "mean coordination number": {"bar": "missed, with an error in a change of 13% (15% among films), against a bar of 10% and 69% for predicting no change", "least_change_taken_as_resolved": "17%"}}}, "density_g_per_cm3": {"mean": 5.101, "standard_error": 0.062, "cells": 6}, "youngs_modulus_gpa": {"mean": 123.438, "standard_error": 7.279, "cells": 6}, "refractive_index": {"mean": 2.269, "standard_error": 0.023, "cells": 4}, "static_dielectric_constant": {"mean": 29.139, "standard_error": 1.64, "cells": 4}, "tauc_gap_ev": {"mean": 4.183, "standard_error": 0.051, "cells": 4}, "mean_coordination": {"mean": 5.883, "standard_error": 0.047, "cells": 6}, "mean_bond_length_angstrom": {"mean": 2.052, "standard_error": 0.005, "cells": 6}, "formation_energy_ev_per_atom": {"mean": -3.281, "standard_error": 0.015, "cells": 6}, "reuss_lower_bound_on_youngs_modulus_gpa": 102.828, "neighbours": {"Ga": {"O": {"number": 4.75, "median_distance_angstrom": 1.904}}, "Hf": {"O": {"number": 6.81, "median_distance_angstrom": 2.136}}, "La": {"O": {"number": 8.077, "median_distance_angstrom": 2.524}}, "O": {"Ga": {"number": 0.333, "median_distance_angstrom": 1.904}, "Hf": {"number": 0.358, "median_distance_angstrom": 2.136}, "La": {"number": 0.526, "median_distance_angstrom": 2.524}, "Ti": {"number": 1.922, "median_distance_angstrom": 1.933}}, "Ti": {"O": {"number": 5.558, "median_distance_angstrom": 1.933}}}, "spectrum": {"note": "Near and below the gap it includes the defect states that so fast a quench leaves.", "photon_energy_ev": [3.2, 3.7, 4.2, 4.7, 5.2, 5.7, 6.2, 6.7, 7.2], "epsilon_2": [0.0, 0.0, 0.048, 0.964, 3.331, 5.15, 5.724, 5.496, 5.237]}, "notes_on_the_results": {"remarks": ["HSE06's highest filled and lowest empty levels at Γ, which may be a defect's, lie 4.06, 4.21, 3.95, 4.13 eV apart in the cells. It puts the six levels on each side of the gap 1.20 eV further apart, on average, than r²SCAN does.", "Tauc's line is fitted to the cells' mean r²SCAN spectrum of independent electrons, raised by that much, where α is 30,000 to 200,000 cm⁻¹. α first reaches 10,000 cm⁻¹ at 4.35 eV and 100,000 cm⁻¹ at 4.80 eV.", "The cells' own indices are 2.327, 2.217, 2.267, 2.265, and those cells' mean density is 5.100 g/cm³."]}, "run_times": ["melt and quench on the learned potential PET-MAD-S 1.6 (with VASP's single points, to correct its pressure), 6 runs (101 to 103 atoms): 7,504 to 7,943 s each on 4 vCPUs (AMD EPYC).", "r²SCAN+rVV10 relaxation in VASP, 6 runs (101 to 103 atoms): 830 to 10,174 s each on 16 vCPUs (AMD EPYC, Intel Xeon).", "r²SCAN response to a field in VASP, 4 runs (101 to 103 atoms): 1,297 to 3,563 s each on 16 vCPUs (AMD EPYC, Intel Xeon).", "r²SCAN response to a field in VASP (again, by damped steps, as the Born charges had missed their sum rule) (101 atoms): 3,183 s on 16 vCPUs (AMD EPYC).", "r²SCAN+rVV10 force constants in VASP, 4 runs (101 to 103 atoms): 1,189 to 2,107 s each on 16 vCPUs (AMD EPYC, Intel Xeon).", "r²SCAN+rVV10 elastic constants in VASP, 6 runs (101 to 103 atoms): 2,240 to 5,141 s each on 16 vCPUs (AMD EPYC, Intel Xeon).", "HSE06 levels in VASP, 4 runs (101 to 103 atoms): 317 to 646 s each on 16 vCPUs (AMD EPYC).", "r²SCAN optical spectrum in VASP, 4 runs (101 to 103 atoms): 819 to 1,169 s each on 16 vCPUs (AMD EPYC, Intel Xeon)."]}